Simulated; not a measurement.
{"formula": "Rb2Ag4S3", "space_group": "C2/m", "property": "point defect", "of": {"defect": "Cl on S's site", "site": ["S", "4i", 0.3614, 0, 0.4596]}, "method": {"name": "r²SCAN supercell at one k-point, searched from several starting structures in PBEsol, corrected for its size, and set against HSE06's band edges", "program": "VASP 6.6.1, with our DFT code for the band edges and the permittivity, and pydefect 0.10.1 for the correction"}, "notes": ["Charges from +1 to −1 were calculated, in a supercell of 54 atoms whose images lie 11.1 Å apart. There, at one mean-value k-point, away from Γ, VASP relaxed 13 defect structures with PBEsol, and then, with r²SCAN, the best at each charge that the defect held. A relaxation stops, often at its first step in the second functional, once it is predicted to gain under 4 meV more in the first or 8 meV in the second, and that gain is counted. One that runs out of steps may have up to 50 meV left. The size correction (after Kumagai and Oba) uses a static permittivity of 8 to 22 by axis, from our DFT code's perturbation theory with r²SCAN. That functional gives this crystal a direct gap of only 0.44 eV, so the permittivity is a rough one, from a coarse k-mesh that avoids the points of high symmetry. Of three sites it is on the one that is lowest at a charge of +1, by 0.00 and 0.22 eV in PBEsol. Its other charges were started only there, and on another site its levels may differ.", "Cl₂ is taken as no richer than at 1000 K and 1 bar, and all else is at 0 K.", "Only the nearest neighbours are listed, so longer bonds may be left out.", "The remaining notes are on the crystal's structure and ground state.", "r²SCAN puts Cu's and Ag's filled d levels too high, so such a compound's gap is typically 0.6 to 1.1 eV too narrow, and can close."], "values": {"host_band_gap_eV": 0.94, "stable_charges": [1, 0], "transition_levels": [{"charges": "+1/0", "above_valence_band_eV": 0.92, "below_conduction_band_eV": 0.02, "kind": "shallow donor"}], "formation_energy_with_fermi_level_at_valence_band_top_eV": {"+1": 0.59, "0": 1.51, "-1": 2.59}, "formation_energy_with_fermi_level_in_mid_gap_eV": 1.06, "growth_for_these_energies": {"favours_the_defect": "most", "chemical_potentials_from_elements_at_0_K_eV": {"Cl": -2.63, "S": -0.6}, "in_equilibrium_with": ["elemental Ag", "solid RbAgS from Alexandria", "solid RbCl from the Materials Project"]}}, "structure": {"cell": {"a": 18.093, "b": 4.3, "c": 11.851, "beta": 108.39}, "sites": [["Rb", "4i", 0.1688, 0, 0.3407], ["Rb", "4i", 0.3113, 0, 0.1581], ["Ag", "4i", 0.0841, 0, 0.5833], ["Ag", "4i", 0.0873, 0, 0.0079], ["Ag", "4i", 0.4813, 0, 0.8688], ["Ag", "4i", 0.4882, 0, 0.6258], ["S", "4i", 0.0324, 0, 0.7742], ["S", "4i", 0.347, 0, 0.8929], ["S", "4i", 0.3614, 0, 0.4596]], "relaxed_in": "r²SCAN", "starting_structure": "a calculated one from the Materials Project"}, "ground_state": {"method": "r²SCAN", "program": "our DFT code", "energy_above_hull_meV_per_atom": 1, "magnetic_order": "none"}, "notes_on_the_results": {"notes": ["Aligned by the mean electrostatic potential, HSE06's valence-band top lies 0.42 eV below r²SCAN's, and its conduction-band bottom 0.10 eV above r²SCAN's, whose gap is 0.42 eV with the supercell's settings. Unless it is said below, a deep level stays put while those edges move, so its depth changes by that edge's shift.", "The level (+1/0) is shallow: no deeper state of its electron was found by a search that began in PBEsol, and a hydrogen-like model with a calculated band mass of 0.31 free-electron masses binds it by roughly 0.022 eV. No negative state was found to be stable in the gap (though the crossing (+1/−1) lies only 0.06 eV inside the conduction band).", "At a charge of +1, it has 4 Ag at 2.62 to 3.25 Å and 4 Rb at 3.19 to 3.46 Å, where S had 4 Ag at 2.48 to 3.19 Å and 4 Rb at 3.32 to 3.40 Å.", "At a charge of −1 it or the atoms near it can rearrange, but the best such structure that was found misses being stable by 0.14 eV where it comes nearest: it has 3 Ag at 2.88 to 3.01 Å and 4 Rb at 3.01 to 3.44 Å, where S had 4 Ag at 2.48 to 3.19 Å and 4 Rb at 3.32 to 3.40 Å (of which 1 Ag is now 3.92 Å away), and lies 0.7 Å off the site.", "These energies put the crystal 1 meV per atom above its competing phases of other formulas, which is within the functional's error, so it is taken as level with them, which narrows the chemical potentials' range or fixes them."], "on_the_method": {"known_error": "Twenty donors' levels were 0.15 eV from measured ones on average, but the seven deeper than 0.1 eV were 0.4 off and the worst 1.4; formation energies were 0.5 eV off for Schottky and Frenkel pairs, nearly all in halides, and a like calculation of neutral oxygen vacancies was 0.8 eV off."}}, "run_times": {"this_property": ["Our DFT code, r²SCAN single point (18 atoms, 24 k-points): 15 s on 4 vCPUs (AMD EPYC).", "Our DFT code, HSE06 single point, 2 runs (18 atoms, 60 k-points): 3.3 to 4.1 min each on 32 vCPUs (AMD EPYC).", "Our DFT code, r²SCAN single point with band energies (18 atoms, 60 k-points, bands at 4 k-points): 25 s on 4 vCPUs (AMD EPYC).", "Our DFT code, r²SCAN DFPT permittivity and Born charges with their ground state (18 atoms, 25 k-points): 4.7 min on 16 vCPUs (AMD EPYC).", "Our DFT code, r²SCAN DFPT Γ-point phonons with their ground state (18 atoms, 25 k-points): 23 min on 16 vCPUs (AMD EPYC).", "pydefect, finite-size charge corrections, 12 runs: 2 to 3 s each on 4 vCPUs, summing to 33 s.", "Its runs, timed or not, include those on the perfect crystal, and any on an element, but not those behind its hull of competing phases."]}}